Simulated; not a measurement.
{"formula": "Be4H7F", "space_group": "Pmn2_1", "property": "spin–orbit splittings at the band edges", "method": {"name": "r²SCAN with spin–orbit coupling", "program": "dft", "known_error": "In our tests on 11 semiconductors with no atom heavier than tellurium, r²SCAN's split-off energies were typically 5% under the measured ones (in Carrier and Wei, arXiv:cond-mat/0403409), while its gaps are usually too narrow, and its spin splittings have had only one test against measurement (Sakano et al., arXiv:1205.3005)."}, "notes": ["The bands, and so the gap, were made self-consistent with spin–orbit coupling, with no atom moved.", "Coordinates of k are in the reciprocal axes of the conventional cell.", "The remaining notes are on the crystal's structure and ground state.", "The gap in r²SCAN is typically 20 to 30% too narrow, by our tests."], "values": {"r²SCAN_gap_without_the_coupling_eV": 6.42, "r²SCAN_gap_with_the_coupling_eV": 6.42, "valence_top_at": "near k = (0, 0.25, 0)", "conduction_bottom_at": "near k = (0.37, 0, 0)", "valence_spin_splitting_meV": 0, "conduction_spin_splitting_meV": 0}, "structure": {"cell": {"a": 11.565, "b": 4.475, "c": 4.089}, "sites": [["Be", "4b", 0.0892, 0.0061, 0], ["Be", "4b", 0.248, 0.6664, 0.3091], ["H", "2a", 0, 0.833, 0.8254], ["H", "4b", 0.1435, 0.8086, 0.226], ["H", "4b", 0.1552, 0.149, 0.7491], ["H", "4b", 0.235, 0.6142, 0.6519], ["F", "2a", 0, 0.2101, 0.182]], "relaxed_in": "r²SCAN", "starting_structure": "a calculated one from the Alexandria database"}, "ground_state": {"method": "r²SCAN", "program": "dft", "energy_above_hull_meV_per_atom": 62, "magnetic_order": "none"}, "notes_on_the_results": {"notes": ["Without the coupling, neither edge is a threefold level that lies clear of the other bands, so no split-off energy is given.", "Spins at the valence edge: the band's two branches lie within 1 meV of each other. The edge is a valley away from the k-points at which time reversal makes them meet, so it has no linear coefficient.", "Spins at the conduction edge: the band's two branches lie within 1 meV of each other. The edge lies 0.068 Å⁻¹ from the zone-boundary point k = (0.5, 0, 0), where time reversal makes them meet, and 7.4 meV lower than the band there. That is more than the splitting, so the edge has been moved by something else, and no linear coefficient describes it."]}, "run_times": {"this_property": ["r²SCAN+SOC single point with band energies (24 atoms, 50 k-points, with a search for the band edges over many further k-points): 43 s on 16 vCPUs (Intel Xeon)."]}}